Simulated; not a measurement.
{"formula": "PtSb2", "space_group": "Pa-3", "property": "vacancy", "of": {"defect": "Sb vacancy", "charge": 0}, "method": {"name": "r²SCAN supercell, relaxed in a fixed cell", "program": "dft", "known_error": "In 25 pure metals the vacancy's energy was 0.3 eV from the measured one on average and up to 1.1 eV off; no alloy or metallic compound was checked, and of magnetic compounds only two oxides, whose O vacancies were 0.3 and 0.9 eV too high."}, "notes": ["It is in a supercell of 48 atoms that repeats every 11.3 Å.", "In the compound the chemical potential of Sb is at most its element's, and wherever it is lower, the vacancy costs less by as much.", "The values leave out spin–orbit coupling."], "caution": "The crystal's structure or ground state is in some doubt; see the notes after the results.", "structure": {"cell": {"a": 6.504}, "sites": [["Pt", "4a", 0, 0, 0], ["Sb", "8c", 0.3755, 0.3755, 0.3755]], "relaxed_in": "r²SCAN", "starting_structure": "a measured one from the Crystallography Open Database"}, "values": {"formation_energy_with_its_atom_put_in_its_element_eV": 3.0, "the_same_with_no_atom_moved_eV": 3.39, "element_as": "rhombohedral Sb (space group R-3m)", "change_of_net_moment_muB": 0.0}, "ground_state": {"method": "r²SCAN", "program": "dft", "energy_above_hull_meV_per_atom": 0, "magnetic_order": "none"}, "notes_on_the_results": {"notes": ["Relaxing moves the nearest atoms: 3 Pt by 0.11 Å outwards; 1 Sb by 0.43 Å inwards.", "A learned potential (PET-OMat) gave DFT its first guess, and found no other low minimum by pushing the atoms around this vacancy. From the undistorted crystal, DFT reached the same energy.", "The remaining notes are on the crystal's structure and ground state.", "The ground state's bands, in r²SCAN, touch or overlap only slightly, and that functional can close a real gap."]}, "run_times": {"this_property": ["The learned potential PET-OMat, relaxations of a supercell with a vacancy (47 atoms, 1 defect position): 30 s on 16 vCPUs (AMD EPYC).", "r²SCAN relaxation in a fixed cell, 3 runs (3×3×3 k-mesh): from 36 s (47 atoms, 4 steps) to 51 s (47 atoms, 6 steps) on 16 vCPUs (AMD EPYC), summing to 2.1 min.", "r²SCAN single point, 6 runs (47 atoms): from 31 s (3×3×3 k-mesh) to 72 s (5×5×5 k-mesh) on 16 vCPUs (AMD EPYC), summing to 5.5 min.", "r²SCAN single point, 2 runs (12 atoms): 7 s (108 k-points) and 18 s (500 k-points) on 4 vCPUs (Intel Xeon 6975P-C).", "Together these used 2.2 vCPU-hours.", "Its runs, timed or not, include those on the perfect crystal, but not any shared ones behind its element's energy."]}}